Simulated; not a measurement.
{"formula": "(H3O)Al(H5O2)F5·2H2O", "space_group": "Pc", "property": "spin–orbit splittings at the band edges", "method": {"name": "r²SCAN with spin–orbit coupling", "program": "dft", "known_error": "In our tests on 11 semiconductors with no atom heavier than tellurium, r²SCAN's split-off energies were typically 5% under the measured ones (in Carrier and Wei, arXiv:cond-mat/0403409), while its gaps are usually too narrow, and its spin splittings have had only one test against measurement (Sakano et al., arXiv:1205.3005)."}, "notes": ["The bands, and so the gap, were made self-consistent with spin–orbit coupling, with no atom moved.", "Coordinates of k are in the reciprocal axes of the conventional cell.", "The remaining notes are on the crystal's structure and ground state.", "The gap in r²SCAN+rVV10 is typically 20 to 30% too narrow, by our tests."], "structure": {"cell": {"a": 7.798, "b": 3.635, "c": 13.51, "beta": 108.46}, "sites": [["Al", "2a", -0.0009, 0.017, 0.0008], ["O", "2a", 0.1544, 0.3878, 0.7855], ["O", "2a", 0.4704, 0.3087, 0.1751], ["O", "2a", 0.5001, 0.3542, 0.4966], ["O", "2a", 0.5375, 0.3173, 0.8339], ["O", "2a", 0.8506, 0.3864, 0.216], ["H", "2a", 0.1671, 0.2188, 0.7307], ["H", "2a", 0.1678, 0.2412, 0.8497], ["H", "2a", 0.3463, 0.2109, 0.1543], ["H", "2a", 0.3911, 0.2003, 0.4792], ["H", "2a", 0.4849, 0.4365, 0.1142], ["H", "2a", 0.5065, 0.4831, 0.7632], ["H", "2a", 0.5217, 0.4548, 0.8956], ["H", "2a", 0.606, 0.1915, 0.519], ["H", "2a", 0.6623, 0.2133, 0.8515], ["H", "2a", 0.8336, 0.2431, 0.1509], ["H", "2a", 0.8326, 0.2178, 0.2692], ["H", "2a", 1.003, 0.4964, 0.251], ["F", "2a", 0.1501, 0.0231, 0.1316], ["F", "2a", 0.1887, 0.0199, 0.952], ["F", "2a", 0.8067, 0.0243, 0.0477], ["F", "2a", 0.8437, 0.0244, 0.8693], ["F", "2a", 0.9975, 0.4809, 0.4997]], "relaxed_in": "r²SCAN+rVV10", "starting_structure": "a calculated one from the Materials Project"}, "values": {"r²SCAN_gap_without_the_coupling_eV": 7.15, "r²SCAN_gap_with_the_coupling_eV": 7.15, "valence_top_at": "zone-boundary point k = (0.5, 0.5, 0)", "conduction_bottom_at": "Γ", "valence_spin_splitting_meV": 0, "valence_spin_splitting_coefficient_α_eV_Å": "under 0.05", "conduction_spin_splitting_meV": 0, "conduction_spin_splitting_coefficient_α_eV_Å": "under 0.05"}, "ground_state": {"method": "r²SCAN+rVV10", "program": "dft", "energy_above_hull_meV_per_atom": 0, "magnetic_order": "none"}, "notes_on_the_results": {"notes": ["Without the coupling, neither edge is a threefold level that lies clear of the other bands, so no split-off energy is given.", "Spins at the valence edge: the band's two branches lie within 1 meV of each other. Near the zone-boundary point k = (0.5, 0.5, 0) they have no splitting that is linear in k, or one with a coefficient under 0.05 eV Å.", "Spins at the conduction edge: the band's two branches lie within 1 meV of each other. Near Γ they have no splitting that is linear in k, or one with a coefficient under 0.05 eV Å."]}, "run_times": {"this_property": ["r²SCAN single point (46 atoms, 24 k-points): 17 s on 4 vCPUs (AMD EPYC).", "r²SCAN single point (46 atoms, 120 k-points): 20 s on 16 vCPUs (AMD EPYC).", "r²SCAN single point with band energies, 2 runs (46 atoms, 24 k-points): 11 s (bands at 10 k-points) and 26 s (bands at 69 k-points) on 16 vCPUs (AMD EPYC).", "r²SCAN+SOC single point with band energies (46 atoms, 24 k-points, with a search for the band edges over many further k-points): 1.9 min on 16 vCPUs (AMD EPYC).", "Together these used 46 vCPU-minutes."]}}